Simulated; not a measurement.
{"formula": "Gd3Ga5O12", "space_group": "Ia-3d", "property": "relaxed structure and ground state", "method": {"name": "vdW-DF3-opt2", "program": "VASP 6.6.1", "in_general": "The crystal is relaxed with density functional theory in VASP, a plane-wave PAW code, using vdW-DF3-opt2, a nonlocal van der Waals functional, with spin. DFT starts from a learned potential's guess (PET-MAD or PET-OMat) where that lies near the starting structure, and from the starting structure too where the guess goes far. A few collinear magnetic orders are tried wherever a moment survives, and the relaxation keeps the starting symmetry unless such an order lowers it. All this is at 0 K, for perfectly ordered crystals, without zero-point energy, spin–orbit coupling or a Hubbard U. VASP gives the energies, forces and stresses, and our own optimiser moves the atoms and the cell, with the stress corrected for the finite cutoff."}, "structure": {"cell": {"a": 12.421}, "sites": [["Gd", "24c", 0.125, 0, 0.25], ["Ga", "16a", 0, 0, 0], ["Ga", "24d", 0.375, 0, 0.25], ["O", "96h", 0.0281, 0.0552, 0.6496]], "relaxed_in": "vdW-DF3-opt2", "starting_structure": "a measured one from the Crystallography Open Database", "before_relaxation": {"space_group": "Ia-3d", "cell": {"a": 12.383}, "sites": [["Gd", "24c", 0.125, 0, 0.25], ["Ga", "16a", 0, 0, 0], ["Ga", "24d", 0.375, 0, 0.25], ["O", "96h", 0.0289, 0.0542, 0.6494]]}}, "values": {"volume_Å3_per_atom": 11.98, "density_g_per_cm3": 7.02, "formation_energy_eV_per_atom": -2.694, "band_gap_eV": 3.22, "least_direct_gap_eV": 3.22, "magnetic_order": "antiferromagnetic", "net_spin_moment_μB_per_formula_unit": 0.0, "largest_atomic_spin_moment_μB": 6.83}, "measured": ["Measured at an unlisted temperature: a = 12.383 Å (Sawada, Journal of Solid State Chemistry, 1997; COD 9013458). The relaxed volume is 0.9% larger. In the measured cell, the relaxed fractional coordinates put every atom within 0.02 Å of its measured place."], "notes_on_the_results": {"notes": ["Relaxed Gd₃Ga₅O₁₂: space group Ia-3d, 80 atoms in the primitive cell, 11.98 Å³ per atom, 7.02 g/cm³", "Neighbours: Gd has 8 O (4 at 2.38 and 4 at 2.46 Å). Ga1 has 6 O at 2.01 Å [GaO₆ octahedron, angles 85 to 95°]. Ga2 has 4 O at 1.86 Å [GaO₄ tetrahedron, angles 100 to 115°]. O has 2 Ga at 1.86 and 2.01 Å (127° apart) and 2 Gd at 2.38 and 2.46 Å. The shortest Gd–Ga distance is 3.11 Å, Ga–Ga 3.47 Å and Gd–Gd 3.80 Å.", "Formation energy: −2.694 eV per atom, from hcp Gd (space group P6_3/mmc, antiferromagnetic in vdW-DF3-opt2, unlike the real metal), α-Ga (space group Cmce) and O₂ molecules.", "Magnetism: antiferromagnetic, with no net moment. Spins are opposed in half of the Gd–Gd pairs at 3.80 Å. The spins form alternating (111) layers, 1.8 Å apart. The moments within atomic spheres, whose radii are about 0.4 of each atom's shortest bond and so grow with it, are Gd ±6.83 μB. A doubled cell would be over our limit of 80 atoms, so spins that are one cell apart were parallel in every start.", "This is the lowest state found from four collinear starts. On the structure relaxed from parallel spins, rougher runs with fewer k-points give the states these energies in meV per Gd, by the share of Gd–Gd pairs that are opposed: this order (half at 3.80 Å, half at 5.81 Å and none at 6.21 Å), −0.8; half at 3.80 Å, half at 5.81 Å and all at 6.21 Å, −0.7; none at 3.80 Å, all at 5.81 Å and all at 6.21 Å, −0.1; parallel, 0. With the full k-points, and relaxed only where that promised a gain, this state lies 0.8 meV per Gd below parallel spins. This order promised next to none, so its structure is the one to which the parallel start relaxed.", "Band gap (vdW-DF3-opt2): 3.22 eV, direct, at Γ."]}, "run_times": {"this_calculation": ["The learned potential PET-OMat, first guess at the structure, which DFT may not use (80 atoms): 6 s on 4 vCPUs (AMD EPYC).", "VASP, vdW-DF3-opt2 single point, 7 runs (80 atoms, spin-polarised): from 12 min (2×2×2 k-mesh, light settings) to 43 min (3×3×3 k-mesh) on 32 vCPUs, summing to 2.4 h.", "The learned potential PET-OMat, finite-difference Hessian to precondition DFT's relaxation (80 atoms): 7 s on 4 vCPUs (AMD EPYC).", "VASP, vdW-DF3-opt2 relaxation (80 atoms, 2×2×2 k-mesh, spin-polarised, 3 steps): 38 min on 32 vCPUs (AMD EPYC).", "VASP, vdW-DF3-opt2 single point with band energies (80 atoms, 3×3×3 k-mesh, bands at 16 k-points, spin-polarised): 90 min on 32 vCPUs (Intel Xeon).", "Together these used 144 vCPU-hours."]}}